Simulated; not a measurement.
{"material": "amorphous Pr₀.₉Sc₀.₁O₁.₅ on GaN", "family": "amorphous insulators on GaN and silicon carbide", "design": {"channel": "GaN", "host": "Pr", "guest": "Sc", "share": 0.1, "nitrogen": 0}, "what": "one periodic stack of amorphous Pr₀.₉Sc₀.₁O₁.₅ and GaN(0001), with two interfaces", "formula": "Ga120Pr36Sc4H18N120O69", "method": "Quenched from the melt with the learned potential PET-MAD, and partly relaxed in r²SCAN (our DFT code) with the channel's inner planes held. The barriers use this stack's line-up, HSE06 edges for the channel, and dielectric-dependent PBE0 edges for the vibrating glass. The channel is two mirrored halves, whose backs are capped with hydrogen and face each other across a gap.", "check_against_measurements": {"summary": "Barriers for holes were compared with 18 photoemission values from three groups, mostly of simple oxides on GaN. A change of insulator within one group's values was 0.63 eV off, against 1.03 eV for predicting no change, but among the metal oxides alone it was hardly better than predicting no change. Barriers for electrons failed the same check (1.6 eV off, no better than no change), and oxynitrides, the interface's own dipole and the other properties are unchecked.", "properties": {"barrier for holes": {"bar": "missed, with an error in a change of 0.63 eV, where 0.5 was allowed and predicting no change gives 1.03", "least_change_taken_as_resolved": "0.65 eV"}}, "failed": {"barrier for electrons": "an error in a change of 1.63 eV, against a bar of 0.50 and 1.60 for predicting no change"}}, "known_limit": "Against 12 measured cases on GaN and SiC, ten of this method's conduction edges were within about 0.8 eV, as often high as low. MgO's was about 3 eV too low, and that of an oxide of Al and Ti 1.5 eV too high. So a change in the barrier for electrons between insulators was no better than predicting none. Where our DFT code holds a lanthanide's 4f shell in the core, it uses pslibrary's PAW files with an added f projector. That projector was set by agreement with VASP, so a repeat in VASP isn't wholly independent.", "caveats": ["The learned potential treated Pr as La. DFT has Pr with its 4f shell in the core, so the edges leave out any 4f levels.", "By our own rule, a cell is partly crystallised if its cations' strongest Bragg peak is over half a perfect crystal's. Glassy ones have 0.15 to 0.4 of it, and some lie between.", "The hybrid's gaps of these glasses can miss those of real films by about 2 eV either way. Silica's is 9.9 eV against a measured 8.9 (Afanas'ev and Stesmans, 2000), and MgO's barriers on GaN are 2.3 eV for holes and 0.1 for electrons, against a measured 1.2 and 2.8 (Supardan and colleagues, 2019)."], "quench_ps": 13.8, "partly_crystallised": false, "strongest_bragg_peak_of_the_cations": 0.384, "barriers_ev": {"electrons": 2.132, "holes": -0.325}, "r2scan_gap_at_one_k_point_ev": 1.487, "largest_force_left_ev_angstrom": 0.105, "structure_from_learned_potential": {"lattice_angstrom": [[9.567, 5.524, 0.0], [-9.567, 5.524, 0.0], [0.0, 0.0, 49.459]], "sites_fractional": [["Ga", 0.0026, 0.4957, 0.5686], ["Ga", 0.1698, 0.8322, 0.5684], ["Ga", 0.0037, 0.999, 0.5699], ["Ga", 0.1726, 0.3367, 0.5689], ["Ga", 0.3367, 0.6644, 0.5539], ["Ga", 0.336, 0.1648, 0.5683], ["Ga", 0.5045, 0.5092, 0.5686], ["Ga", 0.6711, 0.8335, 0.5585], ["Ga", 0.4969, 0.9891, 0.5679], ["Ga", 0.6637, 0.332, 0.5679], ["Ga", 0.8395, 0.6648, 0.5683], ["Ga", 0.8318, 0.1695, 0.5693], ["N", 0.1679, 0.6647, 0.5538], ["N", 0.3354, 0.997, 0.5546], ["N", 0.1676, 0.1663, 0.5557], ["N", 0.3362, 0.4971, 0.5527], ["N", 0.5047, 0.832, 0.5508], ["N", 0.4991, 0.3378, 0.555], ["N", 0.6741, 0.6676, 0.5536], ["N", 0.8375, 0.0035, 0.5554], ["N", 0.6624, 0.1618, 0.5553], ["N", 0.8368, 0.4974, 0.5549], ["N", 0.0039, 0.8338, 0.5553], ["N", 0.002, 0.3307, 0.5551], ["Ga", 0.1618, 0.6665, 0.5135], ["Ga", 0.3334, 0.0, 0.5152], ["Ga", 0.167, 0.1663, 0.5158], ["Ga", 0.3333, 0.4944, 0.5131], ["Ga", 0.5023, 0.8369, 0.5114], ["Ga", 0.4997, 0.3331, 0.5154], ["Ga", 0.6675, 0.6639, 0.5138], ["Ga", 0.8376, 0.0041, 0.5145], ["Ga", 0.6666, 0.1667, 0.5155], ["Ga", 0.8334, 0.4992, 0.5153], ["Ga", 0.0002, 0.8338, 0.5155], ["Ga", 0.0005, 0.3332, 0.5155], ["N", 0.0, 0.5, 0.5018], ["N", 0.1667, 0.8333, 0.5018], ["N", 0.0, 0.0, 0.5018], ["N", 0.1667, 0.3333, 0.5018], ["N", 0.3333, 0.6667, 0.5018], ["N", 0.3333, 0.1667, 0.5018], ["N", 0.5, 0.5, 0.5018], ["N", 0.6667, 0.8333, 0.5018], ["N", 0.5, 0.0, 0.5018], ["N", 0.6667, 0.3333, 0.5018], ["N", 0.8333, 0.6667, 0.5018], ["N", 0.8333, 0.1667, 0.5018], ["Ga", 0.0, 0.5, 0.4623], ["Ga", 0.1667, 0.8333, 0.4623], ["Ga", 0.0, 0.0, 0.4623], ["Ga", 0.1667, 0.3333, 0.4623], ["Ga", 0.3333, 0.6667, 0.4623], ["Ga", 0.3333, 0.1667, 0.4623], ["Ga", 0.5, 0.5, 0.4623], ["Ga", 0.6667, 0.8333, 0.4623], ["Ga", 0.5, 0.0, 0.4623], ["Ga", 0.6667, 0.3333, 0.4623], ["Ga", 0.8333, 0.6667, 0.4623], ["Ga", 0.8333, 0.1667, 0.4623], ["N", 0.1667, 0.6667, 0.4493], ["N", 0.3333, 1.0, 0.4493], ["N", 0.1667, 0.1667, 0.4493], ["N", 0.3333, 0.5, 0.4493], ["N", 0.5, 0.8333, 0.4493], ["N", 0.5, 0.3333, 0.4493], ["N", 0.6667, 0.6667, 0.4493], ["N", 0.8333, 1.0, 0.4493], ["N", 0.6667, 0.1667, 0.4493], ["N", 0.8333, 0.5, 0.4493], ["N", 0.0, 0.8333, 0.4493], ["N", 1.0, 0.3333, 0.4493], ["Ga", 0.1667, 0.6667, 0.4098], ["Ga", 0.3333, 1.0, 0.4098], ["Ga", 0.1667, 0.1667, 0.4098], ["Ga", 0.3333, 0.5, 0.4098], ["Ga", 0.5, 0.8333, 0.4098], ["Ga", 0.5, 0.3333, 0.4098], ["Ga", 0.6667, 0.6667, 0.4098], ["Ga", 0.8333, 1.0, 0.4098], ["Ga", 0.6667, 0.1667, 0.4098], ["Ga", 0.8333, 0.5, 0.4098], ["Ga", 0.0, 0.8333, 0.4098], ["Ga", 1.0, 0.3333, 0.4098], ["N", 0.0, 0.5, 0.3968], ["N", 0.1667, 0.8333, 0.3968], ["N", 0.0, 0.0, 0.3968], ["N", 0.1667, 0.3333, 0.3968], ["N", 0.3333, 0.6667, 0.3968], ["N", 0.3333, 0.1667, 0.3968], ["N", 0.5, 0.5, 0.3968], ["N", 0.6667, 0.8333, 0.3968], ["N", 0.5, 0.0, 0.3968], ["N", 0.6667, 0.3333, 0.3968], ["N", 0.8333, 0.6667, 0.3968], ["N", 0.8333, 0.1667, 0.3968], ["Ga", 0.0, 0.5, 0.3572], ["Ga", 0.1667, 0.8333, 0.3572], ["Ga", 0.0, 0.0, 0.3572], ["Ga", 0.1667, 0.3333, 0.3572], ["Ga", 0.3333, 0.6667, 0.3572], ["Ga", 0.3333, 0.1667, 0.3572], ["Ga", 0.5, 0.5, 0.3572], ["Ga", 0.6667, 0.8333, 0.3572], ["Ga", 0.5, 0.0, 0.3572], ["Ga", 0.6667, 0.3333, 0.3572], ["Ga", 0.8333, 0.6667, 0.3572], ["Ga", 0.8333, 0.1667, 0.3572], ["N", 0.1667, 0.6667, 0.3443], ["N", 0.3333, 1.0, 0.3443], ["N", 0.1667, 0.1667, 0.3443], ["N", 0.3333, 0.5, 0.3443], ["N", 0.5, 0.8333, 0.3443], ["N", 0.5, 0.3333, 0.3443], ["N", 0.6667, 0.6667, 0.3443], ["N", 0.8333, 1.0, 0.3443], ["N", 0.6667, 0.1667, 0.3443], ["N", 0.8333, 0.5, 0.3443], ["N", 0.0, 0.8333, 0.3443], ["N", 1.0, 0.3333, 0.3443], ["H", 0.3333, 1.0, 0.3237], ["H", 0.1667, 0.1667, 0.3237], ["H", 0.3333, 0.5, 0.3237], ["H", 0.5, 0.8333, 0.3237], ["H", 0.6667, 0.6667, 0.3237], ["H", 0.6667, 0.1667, 0.3237], ["H", 0.8333, 0.5, 0.3237], ["H", 0.0, 0.8333, 0.3237], ["H", 1.0, 0.3333, 0.3237], ["Ga", 0.001, 0.5067, 0.9985], ["Ga", 0.1684, 0.8318, 0.0122], ["Ga", 0.0024, 0.9996, 0.9974], ["Ga", 0.1718, 0.3421, 1.0], ["Ga", 0.3353, 0.6743, 0.9999], ["Ga", 0.3368, 0.1533, 0.9994], ["Ga", 0.5007, 0.4908, 0.9985], ["Ga", 0.6677, 0.8302, 0.9981], ["Ga", 0.5052, 0.9983, 0.0073], ["Ga", 0.6679, 0.3316, 0.9978], ["Ga", 0.8319, 0.6627, 0.0072], ["Ga", 0.8384, 0.1668, 0.998], ["N", 0.167, 0.6637, 0.0151], ["N", 0.3383, 0.9956, 0.0166], ["N", 0.1707, 0.167, 0.0111], ["N", 0.3414, 0.5082, 0.0125], ["N", 0.5052, 0.8326, 0.014], ["N", 0.4992, 0.3243, 0.0126], ["N", 0.6652, 0.6627, 0.0128], ["N", 0.8358, 0.9975, 0.0119], ["N", 0.6713, 0.1669, 0.0125], ["N", 0.8335, 0.4975, 0.0136], ["N", 0.0, 0.8329, 0.0135], ["N", 0.0008, 0.3382, 0.012], ["Ga", 0.1667, 0.6619, 0.0543], ["Ga", 0.3363, 0.0033, 0.0557], ["Ga", 0.1672, 0.1672, 0.0515], ["Ga", 0.3347, 0.5006, 0.052], ["Ga", 0.5007, 0.8314, 0.0535], ["Ga", 0.5003, 0.3327, 0.052], ["Ga", 0.6637, 0.666, 0.0529], ["Ga", 0.8333, 1.0, 0.0515], ["Ga", 0.67, 0.1693, 0.0528], ["Ga", 0.8334, 0.4975, 0.0532], ["Ga", 0.9977, 0.835, 0.0546], ["Ga", 0.0001, 0.3335, 0.0518], ["N", 0.0, 0.5, 0.0655], ["N", 0.1667, 0.8333, 0.0655], ["N", 0.0, 0.0, 0.0655], ["N", 0.1667, 0.3333, 0.0655], ["N", 0.3333, 0.6667, 0.0655], ["N", 0.3333, 0.1667, 0.0655], ["N", 0.5, 0.5, 0.0655], ["N", 0.6667, 0.8333, 0.0655], ["N", 0.5, 0.0, 0.0655], ["N", 0.6667, 0.3333, 0.0655], ["N", 0.8333, 0.6667, 0.0655], ["N", 0.8333, 0.1667, 0.0655], ["Ga", 0.0, 0.5, 0.105], ["Ga", 0.1667, 0.8333, 0.105], ["Ga", 0.0, 0.0, 0.105], ["Ga", 0.1667, 0.3333, 0.105], ["Ga", 0.3333, 0.6667, 0.105], ["Ga", 0.3333, 0.1667, 0.105], ["Ga", 0.5, 0.5, 0.105], ["Ga", 0.6667, 0.8333, 0.105], ["Ga", 0.5, 0.0, 0.105], ["Ga", 0.6667, 0.3333, 0.105], ["Ga", 0.8333, 0.6667, 0.105], ["Ga", 0.8333, 0.1667, 0.105], ["N", 0.1667, 0.6667, 0.118], ["N", 0.3333, 1.0, 0.118], ["N", 0.1667, 0.1667, 0.118], ["N", 0.3333, 0.5, 0.118], ["N", 0.5, 0.8333, 0.118], ["N", 0.5, 0.3333, 0.118], ["N", 0.6667, 0.6667, 0.118], ["N", 0.8333, 1.0, 0.118], ["N", 0.6667, 0.1667, 0.118], ["N", 0.8333, 0.5, 0.118], ["N", 0.0, 0.8333, 0.118], ["N", 1.0, 0.3333, 0.118], ["Ga", 0.1667, 0.6667, 0.1575], ["Ga", 0.3333, 1.0, 0.1575], ["Ga", 0.1667, 0.1667, 0.1575], ["Ga", 0.3333, 0.5, 0.1575], ["Ga", 0.5, 0.8333, 0.1575], ["Ga", 0.5, 0.3333, 0.1575], ["Ga", 0.6667, 0.6667, 0.1575], ["Ga", 0.8333, 1.0, 0.1575], ["Ga", 0.6667, 0.1667, 0.1575], ["Ga", 0.8333, 0.5, 0.1575], ["Ga", 0.0, 0.8333, 0.1575], ["Ga", 1.0, 0.3333, 0.1575], ["N", 0.0, 0.5, 0.1705], ["N", 0.1667, 0.8333, 0.1705], ["N", 0.0, 0.0, 0.1705], ["N", 0.1667, 0.3333, 0.1705], ["N", 0.3333, 0.6667, 0.1705], ["N", 0.3333, 0.1667, 0.1705], ["N", 0.5, 0.5, 0.1705], ["N", 0.6667, 0.8333, 0.1705], ["N", 0.5, 0.0, 0.1705], ["N", 0.6667, 0.3333, 0.1705], ["N", 0.8333, 0.6667, 0.1705], ["N", 0.8333, 0.1667, 0.1705], ["Ga", 0.0, 0.5, 0.21], ["Ga", 0.1667, 0.8333, 0.21], ["Ga", 0.0, 0.0, 0.21], ["Ga", 0.1667, 0.3333, 0.21], ["Ga", 0.3333, 0.6667, 0.21], ["Ga", 0.3333, 0.1667, 0.21], ["Ga", 0.5, 0.5, 0.21], ["Ga", 0.6667, 0.8333, 0.21], ["Ga", 0.5, 0.0, 0.21], ["Ga", 0.6667, 0.3333, 0.21], ["Ga", 0.8333, 0.6667, 0.21], ["Ga", 0.8333, 0.1667, 0.21], ["N", 0.1667, 0.6667, 0.223], ["N", 0.3333, 1.0, 0.223], ["N", 0.1667, 0.1667, 0.223], ["N", 0.3333, 0.5, 0.223], ["N", 0.5, 0.8333, 0.223], ["N", 0.5, 0.3333, 0.223], ["N", 0.6667, 0.6667, 0.223], ["N", 0.8333, 1.0, 0.223], ["N", 0.6667, 0.1667, 0.223], ["N", 0.8333, 0.5, 0.223], ["N", 0.0, 0.8333, 0.223], ["N", 1.0, 0.3333, 0.223], ["H", 0.3333, 1.0, 0.2436], ["H", 0.1667, 0.1667, 0.2436], ["H", 0.3333, 0.5, 0.2436], ["H", 0.5, 0.8333, 0.2436], ["H", 0.6667, 0.6667, 0.2436], ["H", 0.6667, 0.1667, 0.2436], ["H", 0.8333, 0.5, 0.2436], ["H", 0.0, 0.8333, 0.2436], ["H", 1.0, 0.3333, 0.2436], ["O", 0.8407, 0.3427, 0.9017], ["O", 0.7144, 0.5401, 0.7127], ["Pr", 0.1893, 0.9731, 0.6352], ["O", 0.2911, 0.405, 0.7087], ["Pr", 0.431, 0.1403, 0.7528], ["O", 0.8535, 0.0416, 0.754], ["O", 0.3702, 0.3733, 0.7949], ["O", 0.2538, 0.2007, 0.6567], ["O", 0.0832, 0.4651, 0.7385], ["O", 0.7923, 0.9894, 0.8888], ["O", 0.5641, 0.7456, 0.8455], ["Pr", 0.0977, 0.4681, 0.6915], ["O", 0.2356, 0.1339, 0.8563], ["O", 0.2985, 0.4996, 0.8448], ["Pr", 0.9383, 0.5735, 0.8795], ["Pr", 0.9666, 0.7517, 0.8099], ["O", 0.654, 0.3355, 0.6045], ["Pr", 0.2556, 0.4004, 0.7584], ["O", 0.7513, 0.9826, 0.6535], ["Pr", 0.229, 0.1441, 0.8098], ["O", 0.3386, 0.1515, 0.6052], ["O", 0.3783, 0.9498, 0.6573], ["Pr", 0.1676, 0.6941, 0.7579], ["O", 0.98, 0.7854, 0.7526], ["O", 0.0519, 0.1944, 0.9167], ["O", 0.1816, 0.8073, 0.6049], ["Pr", 0.2715, 0.6627, 0.616], ["O", 0.0187, 0.2472, 0.6758], ["O", 0.2042, 0.9042, 0.8142], ["Pr", 0.8293, 0.9843, 0.9347], ["O", 0.672, 0.3463, 0.7608], ["Pr", 0.4776, 0.9566, 0.8099], ["Pr", 0.5383, 0.6031, 0.6983], ["Pr", 0.675, 0.3255, 0.6982], ["O", 0.7594, 0.595, 0.9016], ["O", 0.6956, 0.3442, 0.9624], ["Sc", 0.0169, 0.9874, 0.7517], ["Pr", 0.7273, 0.5962, 0.7566], ["O", 0.9682, 0.5432, 0.7872], ["Pr", 0.6803, 0.355, 0.8099], ["O", 0.0098, 0.2666, 0.8522], ["Pr", 0.4217, 0.6026, 0.9393], ["O", 0.4153, 0.9196, 0.761], ["O", 0.4329, 0.9371, 0.8557], ["Pr", 0.5971, 0.8569, 0.7465], ["O", 0.0096, 0.9763, 0.961], ["O", 0.1397, 0.6522, 0.8518], ["O", 0.8351, 0.6603, 0.6053], ["Pr", 0.3648, 0.6977, 0.8722], ["O", 0.5129, 0.5585, 0.6041], ["O", 0.8552, 0.1668, 0.9616], ["O", 0.4604, 0.1567, 0.8013], ["Pr", 0.4884, 0.6087, 0.8083], ["Pr", 0.2148, 0.9168, 0.8631], ["Pr", 0.7971, 0.1825, 0.8668], ["O", 0.7611, 0.1852, 0.7175], ["O", 0.9574, 0.8306, 0.6582], ["Pr", 0.2262, 0.2019, 0.9434], ["O", 0.8373, 0.4065, 0.8447], ["O", 0.1582, 0.7882, 0.9065], ["O", 0.5396, 0.713, 0.903], ["Pr", 0.7296, 0.7656, 0.8745], ["O", 0.2788, 0.5998, 0.786], ["O", 0.6411, 0.8736, 0.7923], ["Pr", 0.4692, 0.3616, 0.63], ["O", 0.5032, 0.4677, 0.9622], ["Pr", 0.8442, 0.489, 0.6313], ["O", 0.9483, 0.7723, 0.8553], ["Pr", 0.0863, 0.4614, 0.8219], ["O", 0.9947, 0.9938, 0.6074], ["O", 0.1991, 0.372, 0.6054], ["O", 0.4231, 0.2215, 0.7099], ["Pr", 0.0096, 0.3751, 0.9345], ["Pr", 0.7618, 0.7834, 0.6317], ["Sc", 0.3362, 0.8071, 0.6849], ["O", 0.7528, 0.8058, 0.7154], ["O", 0.1915, 0.374, 0.9637], ["Pr", 0.8733, 0.3014, 0.7585], ["O", 0.0319, 0.5102, 0.6059], ["Pr", 0.6177, 0.401, 0.9262], ["O", 0.4856, 0.9128, 0.6018], ["Sc", 0.8441, 0.0485, 0.7943], ["O", 0.9102, 0.5063, 0.6791], ["O", 0.3321, 0.7303, 0.965], ["Sc", 0.2428, 0.2106, 0.6965], ["Pr", 0.6128, 0.0799, 0.6336], ["O", 0.9761, 0.9698, 0.7966], ["O", 0.3853, 0.3304, 0.9113], ["O", 0.0608, 0.0388, 0.7113], ["Pr", 0.8469, 0.0416, 0.6968], ["O", 0.2229, 0.5144, 0.9079], ["O", 0.7066, 0.5834, 0.8047], ["Pr", 0.024, 0.1979, 0.6301], ["O", 0.2163, 0.1335, 0.7599], ["O", 0.628, 0.5815, 0.6577], ["Pr", 0.2108, 0.3127, 0.8775], ["O", 0.1673, 0.7382, 0.7089], ["O", 0.4793, 0.7852, 0.7045], ["Pr", 0.9428, 0.7357, 0.6988], ["O", 0.827, 0.1734, 0.6064], ["O", 0.7329, 0.1534, 0.8066], ["O", 0.3175, 0.072, 0.9657], ["O", 0.0302, 0.2716, 0.7868], ["O", 0.2617, 0.6361, 0.6605], ["O", 0.6365, 0.2876, 0.6546], ["Pr", 0.1788, 0.8008, 0.9487], ["O", 0.0225, 0.5688, 0.9634], ["O", 0.5241, 0.6112, 0.7523], ["O", 0.6479, 0.8101, 0.9621]]}, "structure_after_r2scan": {"lattice_angstrom": [[9.567, 5.524, 0.0], [-9.567, 5.524, 0.0], [0.0, 0.0, 49.459]], "sites_fractional": [["Ga", 0.0022, 0.4977, 0.5707], ["Ga", 0.1645, 0.8349, 0.5675], ["Ga", 0.0005, 0.0005, 0.5699], ["Ga", 0.1711, 0.3335, 0.5693], ["Ga", 0.3348, 0.6631, 0.5579], ["Ga", 0.3336, 0.1647, 0.569], ["Ga", 0.5032, 0.5082, 0.5683], ["Ga", 0.6685, 0.8325, 0.5594], ["Ga", 0.4934, 0.9901, 0.5675], ["Ga", 0.6626, 0.3313, 0.568], ["Ga", 0.8351, 0.6663, 0.5688], ["Ga", 0.8286, 0.1699, 0.5692], ["N", 0.1672, 0.6661, 0.5547], ["N", 0.3327, 0.9979, 0.5542], ["N", 0.1661, 0.1648, 0.5551], ["N", 0.3333, 0.4965, 0.5529], ["N", 0.5014, 0.8307, 0.5515], ["N", 0.4981, 0.337, 0.555], ["N", 0.6713, 0.6676, 0.553], ["N", 0.8341, 0.0037, 0.5551], ["N", 0.6597, 0.1609, 0.5547], ["N", 0.8364, 0.4992, 0.5555], ["N", 0.9982, 0.8344, 0.5548], ["N", 0.0013, 0.3326, 0.5557], ["Ga", 0.1632, 0.6662, 0.5145], ["Ga", 0.3332, 0.0005, 0.5152], ["Ga", 0.1669, 0.1662, 0.516], ["Ga", 0.333, 0.4961, 0.5138], ["Ga", 0.5008, 0.8354, 0.5124], ["Ga", 0.4994, 0.333, 0.5158], ["Ga", 0.6675, 0.6644, 0.5139], ["Ga", 0.8369, 0.0038, 0.5148], ["Ga", 0.6661, 0.1666, 0.5155], ["Ga", 0.8338, 0.4996, 0.516], ["Ga", 0.9991, 0.8338, 0.5156], ["Ga", 0.0006, 0.3338, 0.5162], ["N", 0.0, 0.5, 0.5018], ["N", 0.1667, 0.8333, 0.5018], ["N", 0.0, 0.0, 0.5018], ["N", 0.1667, 0.3333, 0.5018], ["N", 0.3333, 0.6667, 0.5018], ["N", 0.3333, 0.1667, 0.5018], ["N", 0.5, 0.5, 0.5018], ["N", 0.6667, 0.8333, 0.5018], ["N", 0.5, 0.0, 0.5018], ["N", 0.6667, 0.3333, 0.5018], ["N", 0.8333, 0.6667, 0.5018], ["N", 0.8333, 0.1667, 0.5018], ["Ga", 0.0, 0.5, 0.4623], ["Ga", 0.1667, 0.8333, 0.4623], ["Ga", 0.0, 0.0, 0.4623], ["Ga", 0.1667, 0.3333, 0.4623], ["Ga", 0.3333, 0.6667, 0.4623], ["Ga", 0.3333, 0.1667, 0.4623], ["Ga", 0.5, 0.5, 0.4623], ["Ga", 0.6667, 0.8333, 0.4623], ["Ga", 0.5, 0.0, 0.4623], ["Ga", 0.6667, 0.3333, 0.4623], ["Ga", 0.8333, 0.6667, 0.4623], ["Ga", 0.8333, 0.1667, 0.4623], ["N", 0.1667, 0.6667, 0.4493], ["N", 0.3333, 1.0, 0.4493], ["N", 0.1667, 0.1667, 0.4493], ["N", 0.3333, 0.5, 0.4493], ["N", 0.5, 0.8333, 0.4493], ["N", 0.5, 0.3333, 0.4493], ["N", 0.6667, 0.6667, 0.4493], ["N", 0.8333, 1.0, 0.4493], ["N", 0.6667, 0.1667, 0.4493], ["N", 0.8333, 0.5, 0.4493], ["N", 0.0, 0.8333, 0.4493], ["N", 1.0, 0.3333, 0.4493], ["Ga", 0.1667, 0.6667, 0.4098], ["Ga", 0.3333, 1.0, 0.4098], ["Ga", 0.1667, 0.1667, 0.4098], ["Ga", 0.3333, 0.5, 0.4098], ["Ga", 0.5, 0.8333, 0.4098], ["Ga", 0.5, 0.3333, 0.4098], ["Ga", 0.6667, 0.6667, 0.4098], ["Ga", 0.8333, 1.0, 0.4098], ["Ga", 0.6667, 0.1667, 0.4098], ["Ga", 0.8333, 0.5, 0.4098], ["Ga", 0.0, 0.8333, 0.4098], ["Ga", 1.0, 0.3333, 0.4098], ["N", 0.0, 0.5, 0.3968], ["N", 0.1667, 0.8333, 0.3968], ["N", 0.0, 0.0, 0.3968], ["N", 0.1667, 0.3333, 0.3968], ["N", 0.3333, 0.6667, 0.3968], ["N", 0.3333, 0.1667, 0.3968], ["N", 0.5, 0.5, 0.3968], ["N", 0.6667, 0.8333, 0.3968], ["N", 0.5, 0.0, 0.3968], ["N", 0.6667, 0.3333, 0.3968], ["N", 0.8333, 0.6667, 0.3968], ["N", 0.8333, 0.1667, 0.3968], ["Ga", 0.0, 0.5, 0.3572], ["Ga", 0.1667, 0.8333, 0.3572], ["Ga", 0.0, 0.0, 0.3572], ["Ga", 0.1667, 0.3333, 0.3572], ["Ga", 0.3333, 0.6667, 0.3572], ["Ga", 0.3333, 0.1667, 0.3572], ["Ga", 0.5, 0.5, 0.3572], ["Ga", 0.6667, 0.8333, 0.3572], ["Ga", 0.5, 0.0, 0.3572], ["Ga", 0.6667, 0.3333, 0.3572], ["Ga", 0.8333, 0.6667, 0.3572], ["Ga", 0.8333, 0.1667, 0.3572], ["N", 0.1667, 0.6667, 0.3443], ["N", 0.3333, 1.0, 0.3443], ["N", 0.1667, 0.1667, 0.3443], ["N", 0.3333, 0.5, 0.3443], ["N", 0.5, 0.8333, 0.3443], ["N", 0.5, 0.3333, 0.3443], ["N", 0.6667, 0.6667, 0.3443], ["N", 0.8333, 1.0, 0.3443], ["N", 0.6667, 0.1667, 0.3443], ["N", 0.8333, 0.5, 0.3443], ["N", 0.0, 0.8333, 0.3443], ["N", 1.0, 0.3333, 0.3443], ["H", 0.3333, 1.0, 0.3237], ["H", 0.1667, 0.1667, 0.3237], ["H", 0.3333, 0.5, 0.3237], ["H", 0.5, 0.8333, 0.3237], ["H", 0.6667, 0.6667, 0.3237], ["H", 0.6667, 0.1667, 0.3237], ["H", 0.8333, 0.5, 0.3237], ["H", 0.0, 0.8333, 0.3237], ["H", 1.0, 0.3333, 0.3237], ["Ga", 0.9994, 0.51, 0.9981], ["Ga", 0.1686, 0.8325, 0.0098], ["Ga", 0.0007, 0.0016, 0.9963], ["Ga", 0.1682, 0.347, 0.9996], ["Ga", 0.3326, 0.6788, 0.9994], ["Ga", 0.3332, 0.1556, 0.9982], ["Ga", 0.496, 0.4918, 0.9972], ["Ga", 0.6661, 0.832, 0.9974], ["Ga", 0.5025, 0.9981, 0.0054], ["Ga", 0.6654, 0.3339, 0.9971], ["Ga", 0.831, 0.6629, 0.0056], ["Ga", 0.8362, 0.1696, 0.9978], ["N", 0.1651, 0.6649, 0.0153], ["N", 0.3369, 0.998, 0.0156], ["N", 0.1683, 0.1704, 0.0107], ["N", 0.3394, 0.5116, 0.0123], ["N", 0.5043, 0.8344, 0.014], ["N", 0.4957, 0.3263, 0.0121], ["N", 0.6639, 0.6629, 0.012], ["N", 0.8349, 0.9997, 0.0116], ["N", 0.6678, 0.1678, 0.0121], ["N", 0.8314, 0.4984, 0.0137], ["N", 0.9998, 0.8346, 0.0128], ["N", 0.9978, 0.3406, 0.0123], ["Ga", 0.1664, 0.6628, 0.054], ["Ga", 0.3359, 0.003, 0.0547], ["Ga", 0.1669, 0.1678, 0.0508], ["Ga", 0.3347, 0.5015, 0.0515], ["Ga", 0.5007, 0.8321, 0.053], ["Ga", 0.4997, 0.3329, 0.0513], ["Ga", 0.6636, 0.6658, 0.0521], ["Ga", 0.8334, 0.0003, 0.051], ["Ga", 0.6691, 0.1689, 0.0521], ["Ga", 0.8332, 0.4979, 0.0528], ["Ga", 0.998, 0.8349, 0.0537], ["Ga", 0.9996, 0.3341, 0.0515], ["N", 0.0, 0.5, 0.0655], ["N", 0.1667, 0.8333, 0.0655], ["N", 0.0, 0.0, 0.0655], ["N", 0.1667, 0.3333, 0.0655], ["N", 0.3333, 0.6667, 0.0655], ["N", 0.3333, 0.1667, 0.0655], ["N", 0.5, 0.5, 0.0655], ["N", 0.6667, 0.8333, 0.0655], ["N", 0.5, 0.0, 0.0655], ["N", 0.6667, 0.3333, 0.0655], ["N", 0.8333, 0.6667, 0.0655], ["N", 0.8333, 0.1667, 0.0655], ["Ga", 0.0, 0.5, 0.105], ["Ga", 0.1667, 0.8333, 0.105], ["Ga", 0.0, 0.0, 0.105], ["Ga", 0.1667, 0.3333, 0.105], ["Ga", 0.3333, 0.6667, 0.105], ["Ga", 0.3333, 0.1667, 0.105], ["Ga", 0.5, 0.5, 0.105], ["Ga", 0.6667, 0.8333, 0.105], ["Ga", 0.5, 0.0, 0.105], ["Ga", 0.6667, 0.3333, 0.105], ["Ga", 0.8333, 0.6667, 0.105], ["Ga", 0.8333, 0.1667, 0.105], ["N", 0.1667, 0.6667, 0.118], ["N", 0.3333, 1.0, 0.118], ["N", 0.1667, 0.1667, 0.118], ["N", 0.3333, 0.5, 0.118], ["N", 0.5, 0.8333, 0.118], ["N", 0.5, 0.3333, 0.118], ["N", 0.6667, 0.6667, 0.118], ["N", 0.8333, 1.0, 0.118], ["N", 0.6667, 0.1667, 0.118], ["N", 0.8333, 0.5, 0.118], ["N", 0.0, 0.8333, 0.118], ["N", 1.0, 0.3333, 0.118], ["Ga", 0.1667, 0.6667, 0.1575], ["Ga", 0.3333, 1.0, 0.1575], ["Ga", 0.1667, 0.1667, 0.1575], ["Ga", 0.3333, 0.5, 0.1575], ["Ga", 0.5, 0.8333, 0.1575], ["Ga", 0.5, 0.3333, 0.1575], ["Ga", 0.6667, 0.6667, 0.1575], ["Ga", 0.8333, 1.0, 0.1575], ["Ga", 0.6667, 0.1667, 0.1575], ["Ga", 0.8333, 0.5, 0.1575], ["Ga", 0.0, 0.8333, 0.1575], ["Ga", 1.0, 0.3333, 0.1575], ["N", 0.0, 0.5, 0.1705], ["N", 0.1667, 0.8333, 0.1705], ["N", 0.0, 0.0, 0.1705], ["N", 0.1667, 0.3333, 0.1705], ["N", 0.3333, 0.6667, 0.1705], ["N", 0.3333, 0.1667, 0.1705], ["N", 0.5, 0.5, 0.1705], ["N", 0.6667, 0.8333, 0.1705], ["N", 0.5, 0.0, 0.1705], ["N", 0.6667, 0.3333, 0.1705], ["N", 0.8333, 0.6667, 0.1705], ["N", 0.8333, 0.1667, 0.1705], ["Ga", 0.0, 0.5, 0.21], ["Ga", 0.1667, 0.8333, 0.21], ["Ga", 0.0, 0.0, 0.21], ["Ga", 0.1667, 0.3333, 0.21], ["Ga", 0.3333, 0.6667, 0.21], ["Ga", 0.3333, 0.1667, 0.21], ["Ga", 0.5, 0.5, 0.21], ["Ga", 0.6667, 0.8333, 0.21], ["Ga", 0.5, 0.0, 0.21], ["Ga", 0.6667, 0.3333, 0.21], ["Ga", 0.8333, 0.6667, 0.21], ["Ga", 0.8333, 0.1667, 0.21], ["N", 0.1667, 0.6667, 0.223], ["N", 0.3333, 1.0, 0.223], ["N", 0.1667, 0.1667, 0.223], ["N", 0.3333, 0.5, 0.223], ["N", 0.5, 0.8333, 0.223], ["N", 0.5, 0.3333, 0.223], ["N", 0.6667, 0.6667, 0.223], ["N", 0.8333, 1.0, 0.223], ["N", 0.6667, 0.1667, 0.223], ["N", 0.8333, 0.5, 0.223], ["N", 0.0, 0.8333, 0.223], ["N", 1.0, 0.3333, 0.223], ["H", 0.3333, 1.0, 0.2436], ["H", 0.1667, 0.1667, 0.2436], ["H", 0.3333, 0.5, 0.2436], ["H", 0.5, 0.8333, 0.2436], ["H", 0.6667, 0.6667, 0.2436], ["H", 0.6667, 0.1667, 0.2436], ["H", 0.8333, 0.5, 0.2436], ["H", 0.0, 0.8333, 0.2436], ["H", 1.0, 0.3333, 0.2436], ["O", 0.8162, 0.3578, 0.9032], ["O", 0.6796, 0.551, 0.7106], ["Pr", 0.1606, 0.977, 0.6353], ["O", 0.2588, 0.4084, 0.7102], ["Pr", 0.3945, 0.15, 0.7529], ["O", 0.8091, 0.0529, 0.7526], ["O", 0.3396, 0.3767, 0.7938], ["O", 0.2254, 0.1993, 0.6561], ["O", 0.0589, 0.485, 0.7403], ["O", 0.7713, 0.0038, 0.89], ["O", 0.5386, 0.7417, 0.8465], ["Pr", 0.0447, 0.4551, 0.6941], ["O", 0.1948, 0.132, 0.8546], ["O", 0.2686, 0.5019, 0.8443], ["Pr", 0.909, 0.5826, 0.8788], ["Pr", 0.9237, 0.7579, 0.8087], ["O", 0.6517, 0.3229, 0.6043], ["Pr", 0.2218, 0.4124, 0.759], ["O", 0.7267, 0.9879, 0.6529], ["Pr", 0.1938, 0.1471, 0.808], ["O", 0.333, 0.1501, 0.6055], ["O", 0.3267, 0.9082, 0.6528], ["Pr", 0.1356, 0.7089, 0.7598], ["O", 0.9368, 0.7844, 0.753], ["O", 0.0405, 0.2045, 0.9168], ["O", 0.1561, 0.8188, 0.6039], ["Pr", 0.2654, 0.7127, 0.6231], ["O", 0.0068, 0.2453, 0.6761], ["O", 0.1686, 0.9027, 0.8108], ["Pr", 0.8238, 0.9965, 0.9345], ["O", 0.6384, 0.3518, 0.7575], ["Pr", 0.4499, 0.9707, 0.8087], ["Pr", 0.4959, 0.6092, 0.6994], ["Pr", 0.6454, 0.3387, 0.6983], ["O", 0.7298, 0.6042, 0.902], ["O", 0.688, 0.3559, 0.962], ["Sc", 0.9748, 0.9878, 0.7512], ["Pr", 0.6892, 0.5985, 0.7554], ["O", 0.9254, 0.5456, 0.7879], ["Pr", 0.6514, 0.3655, 0.8085], ["O", 0.9827, 0.2766, 0.8528], ["Pr", 0.4051, 0.6153, 0.9391], ["O", 0.3835, 0.9307, 0.7597], ["O", 0.3983, 0.9333, 0.8544], ["Pr", 0.5617, 0.858, 0.7479], ["O", 0.0039, 0.9771, 0.9599], ["O", 0.1106, 0.659, 0.852], ["O", 0.8172, 0.6635, 0.6052], ["Pr", 0.3398, 0.7016, 0.8715], ["O", 0.5121, 0.5622, 0.6029], ["O", 0.8478, 0.1757, 0.9615], ["O", 0.429, 0.1687, 0.8014], ["Pr", 0.4558, 0.6114, 0.8083], ["Pr", 0.1805, 0.9137, 0.8601], ["Pr", 0.7723, 0.1978, 0.8683], ["O", 0.7898, 0.2471, 0.7126], ["O", 0.9312, 0.8265, 0.657], ["Pr", 0.2188, 0.2189, 0.943], ["O", 0.8002, 0.4097, 0.8453], ["O", 0.1281, 0.7967, 0.905], ["O", 0.5147, 0.7311, 0.9035], ["Pr", 0.7051, 0.7782, 0.8755], ["O", 0.2504, 0.6117, 0.7867], ["O", 0.6075, 0.885, 0.794], ["Pr", 0.4369, 0.3613, 0.631], ["O", 0.478, 0.464, 0.9608], ["Pr", 0.8288, 0.4953, 0.631], ["O", 0.9137, 0.7757, 0.8548], ["Pr", 0.0565, 0.4691, 0.8223], ["O", 0.9865, 0.0018, 0.6069], ["O", 0.2002, 0.3512, 0.6055], ["O", 0.39, 0.2225, 0.7086], ["Pr", 0.9964, 0.3862, 0.9337], ["Pr", 0.7317, 0.7787, 0.6333], ["Sc", 0.297, 0.8015, 0.6876], ["O", 0.7221, 0.8149, 0.7178], ["O", 0.1784, 0.3855, 0.9638], ["Pr", 0.8459, 0.317, 0.7589], ["O", 0.0259, 0.516, 0.6078], ["Pr", 0.6005, 0.406, 0.9249], ["O", 0.4738, 0.9174, 0.6018], ["Sc", 0.8098, 0.0606, 0.7935], ["O", 0.8788, 0.5167, 0.6777], ["O", 0.3276, 0.7486, 0.9657], ["Sc", 0.205, 0.2141, 0.6964], ["Pr", 0.604, 0.0968, 0.632], ["O", 0.9384, 0.9765, 0.7947], ["O", 0.3686, 0.3257, 0.9092], ["O", 0.0206, 0.0359, 0.7104], ["Pr", 0.818, 0.0514, 0.6975], ["O", 0.2063, 0.5245, 0.909], ["O", 0.6702, 0.5894, 0.8033], ["Pr", 0.0113, 0.2017, 0.6308], ["O", 0.1763, 0.132, 0.7582], ["O", 0.5786, 0.5858, 0.6577], ["Pr", 0.1857, 0.3136, 0.8761], ["O", 0.1305, 0.7484, 0.7111], ["O", 0.4585, 0.8045, 0.7044], ["Pr", 0.9111, 0.7418, 0.6996], ["O", 0.8152, 0.1734, 0.6058], ["O", 0.7049, 0.172, 0.8031], ["O", 0.3016, 0.0745, 0.9645], ["O", 0.0007, 0.2784, 0.7864], ["O", 0.2284, 0.6258, 0.6664], ["O", 0.6013, 0.2888, 0.654], ["Pr", 0.1631, 0.8148, 0.9473], ["O", 0.0171, 0.5803, 0.9638], ["O", 0.4867, 0.6167, 0.7522], ["O", 0.6431, 0.8161, 0.9616]]}, "definitions": "The barrier for holes is the channel's valence edge less the insulator's, and that for electrons is the insulator's conduction edge less the channel's. By our own rule, the glass's valence edge passes over one filled level for every 20 anions, which in oxides usually puts it 0.2 to 0.7 eV under the highest, and with nitrogen can put it further. Its conduction edge passes over up to as many empty levels that are spread over fewer than ten atoms.", "run_times": ["r²SCAN and HSE06 on the channel's crystal in our DFT code (4 atoms): 11 s on 16 vCPUs (Intel Xeon).", "melt, quench and vibrations of the glass with PET-MAD, 6 runs (95 atoms): 1,530 to 3,794 s each on 4 vCPUs (AMD EPYC).", "r²SCAN relaxation of the glass in our DFT code, 6 runs (95 atoms): 206 to 412 s each on 16 vCPUs (AMD EPYC).", "levels of the glass in our DFT code, once with HSE06 and twice with dielectric-dependent PBE0, 6 runs (95 atoms): 290 to 715 s each on 16 vCPUs (AMD EPYC, Intel Xeon).", "melt and quench of the insulator on the channel with PET-MAD, 10 runs (277 atoms): 721 to 3,593 s each on 16 vCPUs (AMD EPYC, Intel Xeon).", "r²SCAN relaxation of the stack in our DFT code, 10 runs (367 atoms): 725 to 1,431 s each on 16 vCPUs (Intel Xeon)."]}